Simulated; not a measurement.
{"material": "Fd-3m C(111) on graphene", "what": "A dielectric film's permittivity, and the inverse capacitance of its ideal interface, calculated in r²SCAN+rVV10", "check_against_measurements": "The interface capacitance from this method failed its check against measurements, so it is only an ideal, abrupt interface's and shouldn't be taken for a real device's. On six measured capacitors it did worse than guessing, being about 60 m²/F too low for two of amorphous Al₂O₃, for which sapphire stood in, and from 7 too low to 9 too high for the others. The permittivities were far better than guessing, but also missed the bars that were set beforehand: the static one through a few crystals with soft modes, and the electronic one narrowly.", "cell": {"method": "Both lattices are from r²SCAN+rVV10 in VASP, and the channel is strained to fit the film. This is the pair's smallest fit, whose faces needn't be those that would grow. The learned potential PET-MAD, with D3's dispersion, relaxed 32 placings and chose the endings and how the two lie, on a thicker channel that was then cut to one layer. r²SCAN+rVV10 in our DFT code then relaxed the stack to 0.01 eV/Å, within any symmetry that it nearly had, and with the channel's furthest plane of atoms held where that potential left it. The DFT runs have no spin. It wasn't searched for unstable modes, and nothing tests whether the two would react.", "film": {"bulk_lattice_lengths_A": [3.559, 3.559, 3.559], "atoms": 23, "thickness_between_outer_atoms_A": 22.0, "plane_at_the_interface_before_relaxing": "1 C"}, "channel": {"bulk_lattice_lengths_A": [2.456, 2.456, 6.64], "atoms": 2, "thickness_between_outer_atoms_A": 0.0, "plane_at_the_interface_before_relaxing": "2 C", "strain_in_the_plane": "+2.5% and +2.5%"}, "shortest_distance_across": "3.13 Å, from the channel's C to the film's C"}, "warnings": ["Hydrogen closes the film's outer face.", "The film meets the channel with a bare cut of its crystal, whose atoms lack neighbours. A real, passivated face may lie further off, and each Å of vacuum adds 11.3 m²/F."], "with_frozen_ions": {"method": "r²SCAN+rVV10, with electrons and then holes drawn in by a charged sheet over the film. The ions are frozen.", "program": "our DFT code", "no_value": "The gate changed the filling of the film's own levels by more than our limit, which is 2% of the added carriers, with both electrons and holes. That says nothing of a real stack's leakage, since this functional's gaps are too narrow and the levels may belong to the film's cut faces."}, "bulk_crystal": {"method": "The dielectric response of the film's bulk crystal in r²SCAN+rVV10, along the film's normal, at 0 K and in a fixed cell", "program": "our DFT code", "known_error": "Against measurements, the electronic value was 5% too high on average (41 crystals). The static one was a median of 5% off (43), but up to 60% too high where a mode is soft, and over three times too high in rutile.", "pressure_at_this_lattice_GPa": -0.5, "static_permittivity": 5.79, "electronic_permittivity": 5.79}, "structure": {"about": "As relaxed above. The first 23 atoms are the film's.", "cell_in_the_plane_A": [[2.516, 0.0], [-1.258, 2.179]], "symbols": "C C C C C C C C C C C C C C C C C C C C C C H C C", "positions_A": "0.01 0.00 29.77; 1.27 0.73 29.28; 1.27 0.73 27.73; 0.01 1.45 27.22; 0.01 1.45 25.68; 0.01 0.00 25.17; 0.01 0.00 23.63; 1.27 0.73 23.11; 1.27 0.73 21.57; 0.01 1.45 21.06; 0.01 1.45 19.52; 0.01 0.00 19.01; 0.01 0.00 17.47; 1.27 0.73 16.95; 1.27 0.73 15.41; 0.01 1.45 14.90; 0.01 1.45 13.36; 0.01 0.00 12.85; 2.52 0.00 11.29; 1.27 0.73 10.80; 1.27 0.73 9.13; 0.01 1.45 8.85; 0.01 0.00 30.87; 0.01 0.00 6.00; 1.27 0.73 6.00"}, "run_times": ["structure search with the learned potential PET-MAD and D3 (31 atoms): 95 s on 16 vCPUs (Intel Xeon).", "r²SCAN+rVV10 relaxation of the stack in our DFT code (25 atoms): 17 s on 16 vCPUs (AMD EPYC).", "r²SCAN+rVV10 gating of the stack in our DFT code, with no result, 2 runs: 19 to 25 s each on 16 vCPUs (AMD EPYC).", "r²SCAN+rVV10 dielectric response of the bulk crystal in our DFT code (2 atoms): 11 s on 16 vCPUs (AMD EPYC)."]}